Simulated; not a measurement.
{"formula": "Sc2Si2O7", "space_group": "Fd-3m", "property": "point defect", "of": {"defect": "Sc vacancy"}, "method": {"name": "HSE06 supercell at one k-point, with the atoms held where r²SCAN left them after a search in PBEsol, and corrected for its size", "program": "VASP 6.6.1, with our DFT code for the band gap and the permittivities, and pydefect 0.10.1 for the correction", "known_error": "This sort of defect wasn't checked systematically, but donors' levels deeper than 0.1 eV were 0.3 eV from measured ones on average, and anion vacancies' 0.5 eV; it binds localised holes less deeply than our study in r²SCAN, by up to 2 eV in the widest gaps."}, "notes": ["At a charge of −1 or above, the vacancy's holes can bond the anions around it in many ways. So further starting structures brought those anions together, or moved one towards the empty site. The most promising new structures, if any, were also relaxed in r²SCAN, and count where it finds them clearly lower. A still lower one isn't ruled out.", "Each charge's spin was chosen at a k-point that splits degenerate levels, and in PBEsol unless another came close there, so a higher one may be the true one. Only the nearest neighbours are listed, so longer bonds may be left out.", "The remaining notes are on the crystal's structure and ground state.", "The measured crystal that matches it was made under high pressure, and may be only metastable at normal pressure.", "A real form can lie above another if it is made at high pressure or temperature. DFT can also misrank two forms, as r²SCAN puts rutile above anatase, and hcp Co above bcc.", "The gap in r²SCAN is typically 20 to 30% too narrow, by our tests."], "caution": "Some of these results are doubtful; see the notes after them.", "values": {"host_band_gap_eV": 5.67, "stable_charges": null, "transition_levels": [{"charges": "+1/-2", "above_valence_band_eV": null, "below_conduction_band_eV": null}, {"charges": "-2/-3", "above_valence_band_eV": 1.02, "below_conduction_band_eV": 4.65}]}, "structure": {"origin_choice": 2, "cell": {"a": 9.286}, "sites": [["Sc", "16c", 0, 0, 0], ["Si", "16d", 0.5, 0.5, 0.5], ["O", "8a", 0.125, 0.125, 0.125], ["O", "48f", 0.4261, 0.125, 0.125]], "relaxed_in": "r²SCAN", "starting_structure": "a measured one from the Crystallography Open Database"}, "ground_state": {"method": "r²SCAN", "program": "our DFT code", "energy_above_hull_meV_per_atom": 68, "magnetic_order": "none"}, "notes_on_the_results": {"notes": ["Charges from +1 to −3 were calculated, in a supercell of 88 atoms whose images lie 9.3 Å apart. There, at one mean-value k-point, away from Γ, VASP relaxed 29 defect structures with PBEsol, and then, with r²SCAN, the best at each charge that the defect held. A relaxation stops, often at its first step in the second functional, once it is predicted to gain under 4 meV more in the first or 8 meV in the second, and that gain is counted. One that runs out of steps may have up to 50 meV left. The size correction (after Kumagai and Oba) uses a static permittivity of 23.", "VASP then ran HSE06 on five of the defect's structures and on the perfect cell, with the atoms held. Those are the states that were stable in r²SCAN or might become so, and the hybrid hasn't tested any other charge. The valence-band top is the perfect cell's highest level, moved by r²SCAN's step from its k-point to the true top, and the gap of 5.7 eV is HSE06's by our DFT code.", "As the Fermi level rises through the gap, the defect's charge seems to go from +1 to −2, then −3. (+1/−2) isn't settled: at a charge of 0, its hole might trap itself in so polar a crystal, and no distortion that would trap it was calculated. The charge of +1 may not be stable at all, since the state at a charge of 0 may lie lower. (−2/−3) lies 1.02 eV above the valence-band top and 4.65 eV below the conduction-band bottom.", "Counting from the valence-band top, the study from r²SCAN's energies, in the same gap, has (+1/−2) unsettled at 0.44 eV; (−2/−3) at 1.57 eV. That study's energy at a charge of −2 isn't plain r²SCAN's, whose self-interaction tends to spread a carrier. The trapped hole's energy is taken from its orbital, as calculated in the same structure without that carrier. Not all of that study's levels are settled.", "At a charge of −3, its 8 nearest O (at first 2.01 to 2.32 Å away) move about 0.1 Å outwards. At a charge of −2, with one unpaired electron and 67% of the atoms' spin on one O, its 8 nearest O (at first 2.01 to 2.32 Å away) move about 0.1 Å outwards. At a charge of +1, with two unpaired electrons and 56% of the atoms' spin on one O, one O atom nearby moves 2.1 Å, into the empty site, and then has 1 O at 1.35 Å.", "At a charge of +1, HSE06 leaves a force of 1.7 eV/Å, net of any in the perfect cell, on an atom, so that state might gain up to some tenths of an eV by relaxing. With self-interaction taken out, the study in r²SCAN traps a hole 1.57 eV from the valence-band top, at a charge of −2. Methods can differ by half an eV or more on such a carrier, even on one structure.", "These further numbers aren't settled. By HSE06's own states, at +1, −1, −2 and −3, (+1/−2) lies 0.52 eV above the valence-band top.", "The study in r²SCAN has these doubts, which the hybrid hasn't tested. With the Fermi level at the valence-band top, Si on Sc's site and a distant vacancy of Si together cost 1.3 eV less, so there this vacancy may turn into such a pair.", "HSE06 often makes so wide a gap too narrow, by a few tenths of an eV or, in the widest, by over 2 eV, so levels may lie further from one edge or both than is given, and one just inside the true gap may be missed.", "The remaining notes are on the crystal's structure and ground state.", "The crystal lies 68 meV per atom above another structure of this formula, a measured one (COD 1528085) in space group C2/m."]}, "run_times": {"this_property": ["Our DFT code, r²SCAN single point (22 atoms, 4×4×4 k-mesh): 7 s on 4 vCPUs (AMD EPYC).", "Our DFT code, HSE06 single point with band energies (22 atoms, 3×3×3 k-mesh, bands at 3 k-points): 28 s on 16 vCPUs (AMD EPYC).", "Our DFT code, r²SCAN single point with band energies (22 atoms, 5×5×5 k-mesh, bands at 4 k-points): 4 s on 4 vCPUs (Intel Xeon 6975P-C).", "Our DFT code, r²SCAN DFPT Γ-point phonons, permittivity and Born charges with their ground state (22 atoms, 4×4×4 k-mesh, further k-points of its own for the field's response): 33 s on 16 vCPUs (AMD EPYC).", "pydefect, finite-size charge corrections, 43 runs: 2 to 8 s each on 4 vCPUs (AMD EPYC), summing to 1.8 min.", "Its runs, timed or not, include those on the perfect crystal, and the semilocal search for the defect's structures."]}}